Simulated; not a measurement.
{"formula": "Pu2CuSi2", "space_group": "C2/m", "property": "plasma frequency and Fermi velocity", "method": {"name": "r²SCAN", "program": "The DFT code and BoltzTraP2 26.3.1", "known_error": "In our tests on 28 metals, its plasma frequencies missed the measured ones by 13% in the median and were mostly too high, most of all in the magnets Fe and FeSn, at 1.7 and 2.6 times the measured."}, "notes": ["BoltzTraP2 interpolated the bands from 850 irreducible k-points. The sums over the Fermi surface are at 300 K, without spin–orbit coupling. The plasma frequency is Drude's, unscreened. All electrons are taken to have one mean free path λ, which isn't calculated. Correlations that make electrons heavier are left out.", "In reality an actinide's 5f bands are much changed by spin–orbit coupling and by correlation, which are left out, so these figures are only a rough guide wherever those bands reach the Fermi level.", "These are the figures of the magnetic order that is given, and can change much with that order.", "The remaining notes are on the crystal's structure and ground state.", "A partly filled 5f shell has several states in r²SCAN, and a calculation can end in one that is up to 0.1 eV per atom above the lowest, with another gap and another ranking of the magnetic orders. In our tests, r²SCAN's volumes for metals with moments on plutonium ran from 6% too small to 10% too large.", "The ground state's moments on plutonium are the spins alone, without the orbital moments that spin–orbit coupling brings. The real moments on plutonium, and their order, may be quite different, and in many such metals they vanish.", "DFT can miss strong correlation in the 5f bands of plutonium, so the real states at the Fermi level may be quite different.", "r²SCAN can give a metal moments that are too large, or that the real one lacks, and can choose the wrong order."], "values": {"plasma_frequency_eV": 1.47, "rms_fermi_velocity_1e5_m_per_s": 1.6, "resistivity_times_mean_free_path_1e-16_ohm_m2": 43.1, "lowest_plasma_frequency_eV": 1.17, "highest_plasma_frequency_eV": 1.77, "resistivity_times_mean_free_path_along_best_axis_1e-16_ohm_m2": 28.6, "resistivity_times_mean_free_path_along_worst_axis_1e-16_ohm_m2": 65.6, "spin_polarisation_of_current_percent": 3}, "structure": {"cell": {"a": 10.4, "b": 4.264, "c": 10.092, "beta": 118.89}, "sites": [["Pu", "4i", -0.0007, 0, 0.1748], ["Pu", "4i", 0.1885, 0, 0.5919], ["Cu", "4i", 0.2761, 0, 0.1369], ["Si", "4i", 0.3593, 0, 0.9374], ["Si", "4i", 0.4995, 0, 0.6208]], "relaxed_in": "r²SCAN", "starting_structure": "a calculated one from the Alexandria database"}, "ground_state": {"method": "r²SCAN", "program": "dft", "energy_above_hull_meV_per_atom": 8, "magnetic_order": "ferromagnetic"}, "notes_on_the_results": {"notes": ["The plasma frequency is 1.77 eV along b, 1.42 at 5° from a and 1.17 at 5° from the normal to the ab plane, with a root mean square of 1.47.", "The resistivity times λ is 28.6 × 10⁻¹⁶ Ω m² along b, 51.6 at 12° from a and 65.6 at 12° from the normal to the ab plane, with a harmonic mean of 43.1.", "The mean plasma frequency is 1.06 eV for the majority spin and 1.03 eV for the minority spin, which add in squares. In these sums the two spins have 0.57 and 0.07 states per eV and atom, with root-mean-square velocities of 1.22 and 3.45 × 10⁵ m/s. With one relaxation time, the current's spin polarisation is 3%, in favour of the majority spin.", "The remaining notes are on the crystal's structure and ground state.", "Spin–orbit coupling takes the ground state's density of states at the Fermi level from 0.69 to 0.83 per eV per atom."]}, "run_times": {"this_property": ["r²SCAN single point with band energies, 7 runs (10 atoms, 512 k-points, spin-polarised): from 2.0 min (bands at 128 k-points) to 4.4 min (bands at 284 k-points) on 16 vCPUs (Intel Xeon), summing to 24 min.", "BoltzTraP2, band interpolation and Boltzmann transport, 3 runs (10 atoms, 17 bands): from 6 s (128 irreducible k-points) to 7 s (850 irreducible k-points) on 4 vCPUs (Intel Xeon), summing to 19 s.", "Together these used 6.4 vCPU-hours."]}}